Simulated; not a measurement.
{"fragment": "CHOH", "formula": "CH2O", "covered_by": "(EtCp)*, 4 in the cell, or 2.3 a nm²", "abbreviations": {"EtCp": "ethylcyclopentadienyl, C7H9"}, "face": "Mo(110)", "about": "Part of a network of reactions for the thermal atomic layer deposition of Mo on itself. The slab was cut from the crystal at rev-vdW-DF2's lattice (a = 3.149 Å), and is 6.7 Å thick, with its lowest 50% of atoms held. In rev-vdW-DF2's tests of this slab with Cl, CO and an adatom, a finer k-mesh than the energies' moved an energy of adsorption by up to 0.03 eV (1.5%), a wider cell (where the site was the same) by 0.02 eV (0.8%), and more held layers by 0.02 eV (0.9%), where the percentages are of those energies' mean size. ", "method": "Plane-wave PAW DFT in our DFT code. rev-vdW-DF2 made the structures and vibrations, from starts that learned potentials proposed, and r²SCAN+rVV10, optB88-vdW and RPBE are single points on those structures. optB88-vdW is close kin to rev-vdW-DF2, so their agreement shows little. RPBE has no dispersion, so it binds large fragments too weakly, to the slab and to each other. A star marks what is adsorbed. Energies are electronic, with no zero-point energy unless they say so. PET-MAD ran with D3 dispersion. The slab is Mo100, with its lowest 50 atoms held, in a cell of 1.75 nm² by 25 Å, with a dipole correction. Its k-mesh is 2×2 shifted for structures and 3×3 for energies, which are extrapolated from a Gaussian smearing of 0.2 eV. Each energy had a search for lower electronic states. rev-vdW-DF2's also tested for a magnet, and the other methods have spin only where it found one. In a bond or a structure the slab's atoms are marked (s) and the layer's (l), and z is from the slab's highest atom under the layer alone. Atoms count as bonded within 1.22 times the sum of their covalent radii plus 0.1 Å, and hollows of different stacking aren't told apart. Wavenumbers are with the slab held still, so by the reduced mass the stretch of a bond to one of its atoms is too low, by up to about half where that atom is much the lighter. The layer is held still too, so the stretch of a heavy atom's bond to one of its light atoms can be several times too low. The layer's copies are spectators, and whatever the equation names is added to them. Every structure has that same count, which stay whole on the slab but are arranged anew, and its energy is taken against the layer alone, as its own search arranged it, which needn't be the lowest way. What is added can squeeze the spectators into the rest of a small cell, which can cost more than on a wide face at this coverage. Only a metal atom that is added, bare or in a complex, may bond to spectators, and not if one of its ligands is their like. Any other bond to one counts as another species, and so as another step. Whether such a layer would form, or last at a process's temperature, isn't tested here.", "the_layer_alone_in_rev-vdW-DF2": {"copies_by_their_bonds": {"C to 1 Mo; C to 2 Mo (×4)": 3, "C to 1 Mo (×2); C to 2 Mo; C to 3 Mo (×2)": 1}}, "known_errors": ["Against 9 binding energies of H, O and small molecules on Ru, Rh and Ir, derived from measurements, the mean absolute error was 0.33 eV (29% of the mean size) in rev-vdW-DF2, 0.49 (43%) in r²SCAN+rVV10, 0.33 (29%) in optB88-vdW and 0.29 (25%) in RPBE. In rev-vdW-DF2, all of them were too strong. RPBE's error is mostly that of NH₃ and two alkanes, which it binds too weakly or not at all. In rev-vdW-DF2, 7 differences between them of over 0.2 eV (0.61 on average) were 25% off, and 100% had the right sign. So rev-vdW-DF2 missed our pass mark (0.2 eV and 25%, with differences under 50% off and 85% right in sign). Trends between faces are barely tested. No measured case had a halogen, a precursor or a large ligand, or was on Mo or a compound.", "That check is of clean faces. Among spectators only two values were checked, water's binding among O on Ru and CO's barrier to burning among O on Rh (with 0.44 of a layer, against the measured 0.5), and the mean absolute error was 0.18 eV (20% of the mean size) in rev-vdW-DF2, 0.33 (37%) in r²SCAN+rVV10, 0.18 (21%) in optB88-vdW and 0.27 (30%) in RPBE. These are too few for a pass.", "A lower arrangement may exist. A fragment that is no step's reactant has seldom had such a start.", "Of 161 random states and tops on covered faces, a search twice as long from another seed found one lower by over 0.1 eV for 29 (18%), by 1.12 eV at most, and only a higher one for 25. It found one for 1 of the 2 that had none.", "In 14 random cases with no spin in the narrower cells, VASP's r²SCAN+rVV10 gave the saddles' heights over their two ends within 0.008 eV of this program's on average (1.0% of their mean size), and 0.04 eV at worst."], "search": "The learned potential PET-MAD relaxed 73 starts, and then 32 changes to the lowest. Another learned potential relaxed the lowest again. DFT relaxed 4 of the proposed structures.", "reaction": "CH4(g) + H2O(g) → CHOH* + 2 H2(g)", "its_energy_eV": {"covered": {"rev-vdW-DF2": 1.18, "r²SCAN+rVV10": 1.22, "optB88-vdW": 1.21, "RPBE": 2.36, "range": "1.18 eV, 79% of their mean size (0.04 eV without RPBE)", "signs": "agree"}, "clean": {"rev-vdW-DF2": 0.97, "r²SCAN+rVV10": 1.02, "optB88-vdW": 0.99, "RPBE": 1.75}}, "rise_from_the_clean_face_eV": {"rev-vdW-DF2": 0.22, "r²SCAN+rVV10": 0.2, "optB88-vdW": 0.22, "RPBE": 0.61, "range": "0.41 eV, 131% of their mean size (0.02 eV without RPBE)", "signs": "agree"}, "in_rev-vdW-DF2": {"bonded": "C to 3 Mo; H to 1 Mo; O to 1 Mo", "bonded_on_the_clean_face": "C to 3 Mo; H to 1 Mo; O to 1 Mo", "bonds_to_the_slab_Å": {"C1–Mo(s)": [2.1, 2.25, 2.33], "H2–Mo(s)": [2.09], "O3–Mo(s)": [2.32]}, "own_bonds_Å": {"C1–H2": 1.15, "C1–O3": 1.48, "O3–H4": 0.98}, "bader_charge_e": -0.84, "bader_charges_e": {"C1": -0.34, "H2": -0.02, "O3": -1.04, "H4": 0.55}, "work_function_eV": {"the_layer_alone": 3.34, "with_it": 3.41}, "wavenumbers_cm-1": "179 198 263 364 420 459 603 799 1084 1235 2435 3551", "to_the_nearest_spectators_Å": ["H4–H(l) 2.07", "O3–H(l) 2.37", "C1–H(l) 3.09"], "structure_Å": "C1 0.00 0.00 1.36; H2 0.90 -0.53 1.85; O3 -1.13 -0.50 2.16; H4 -1.72 0.26 2.33; Mo(s) -1.53 -1.02 -0.07; Mo(s) 1.26 -1.12 -0.12; Mo(s) 0.23 1.50 -0.08; H(l) -1.95 2.31 2.43; H(l) 0.02 -2.25 3.28; H(l) 1.79 2.00 2.89"}, "notes": ["Some of the clean face's values are from a cell of another width."], "doubts": ["Some of these results are doubtful; see the notes after them."], "notes_on_the_results": {"doubts": ["In rev-vdW-DF2 1 of 5 starts of CHOH* on the clean face didn't stay as they were. The lowest of those became COH* + H*, 0.67 eV below the given state, which may be short-lived."]}, "run_times": ["a search for a fragment's layers with the learned potential PET-MAD (244 atoms): 8,285 s on 16 vCPUs (AMD EPYC).", "anneals by molecular dynamics, and relaxations with a learned potential, and not DFT (164 atoms): 132 s on one shared H100.", "relaxations with a learned potential, and not DFT, 2 runs (164 to 168 atoms): 2 s each on one shared H100.", "rev-vdW-DF2 relaxation of a slab in our DFT code, 8 runs (164 to 168 atoms): 320 to 925 s each on 16 vCPUs (AMD EPYC, Intel Xeon).", "a run of our DFT code that needed more memory, 3 runs (164 to 168 atoms): 347 to 1,124 s each on 16 vCPUs (AMD EPYC, Intel Xeon).", "rev-vdW-DF2 single point on a slab in our DFT code, with a search for lower electronic states, 3 runs (164 to 168 atoms): 299 to 479 s each on 32 vCPUs (AMD EPYC, Intel Xeon).", "a search for a fragment's poses with the learned potential PET-MAD (104 atoms): 204 s on 16 vCPUs (Intel Xeon).", "a search for a fragment's poses among spectators with the learned potential PET-MAD (168 atoms): 858 s on 16 vCPUs (AMD EPYC).", "rev-vdW-DF2 single point on a slab in our DFT code, with a search for lower electronic states, 2 runs (164 atoms): 218 to 1,869 s each on 16 vCPUs (Intel Xeon).", "r²SCAN+rVV10 single point on a slab in our DFT code, with a search for lower electronic states, 2 runs (164 to 168 atoms): 633 to 693 s each on 16 vCPUs (Intel Xeon).", "optB88-vdW single point on a slab in our DFT code, with a search for lower electronic states, 2 runs (164 to 168 atoms): 138 to 271 s each on 16 vCPUs (AMD EPYC, Intel Xeon).", "RPBE single point on a slab in our DFT code, with a search for lower electronic states, 2 runs (164 to 168 atoms): 121 to 348 s each on 16 vCPUs (AMD EPYC, Intel Xeon).", "rev-vdW-DF2 force constants of an adsorbate by finite differences in our DFT code (168 atoms): 1,421 s on 16 vCPUs (AMD EPYC)."]}